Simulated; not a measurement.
{"material": "amorphous Si₉₄Al₆ oxynitride with 88% N", "family": "silicate glasses and oxynitrides", "design": {"base": "Si", "second": "Al", "second_percent": 6, "third": null, "third_percent": 0, "fourth": null, "fourth_percent": 0, "nitrogen": 88}, "nominal_atomic_percent": {"Al": 2.53, "N": 50.84, "O": 6.93, "Si": 39.7}, "method": "One cell of this glass, which learned potentials quenched from the melt and DFT then relaxed. One cell's values scatter about the glass's. Springs kept the hot anions from pairing. So fast a quench leaves more disorder than a real glass has, and the composition may really crystallise or unmix. VASP then calculated the cells in r²SCAN+rVV10 at one k-point, without spin. A cell counts as relaxed if no force is over 0.15 eV/Å. A learned potential proposes how the ions follow a strain or a field, and directions in which it slides are pinned. That can leave one cell's modulus a fifth too high. The moduli are Voigt's averages, an upper bound. Neighbours are counted within 1.32 times the cation's usual distance to its three nearest anions, and their means are over the cations. The mean bond length averages each kind of bond's median. The formation energy is from the elements' crystals and molecules, whose runs had their own cutoff and k-meshes, with no correction. The electrons' responses are plain r²SCAN's. The spectrum is of independent electrons on a finer mesh, with the empty bands raised by HSE06's shift. Tauc's line is fitted where α is 30,000 to 200,000 per cm, and no gap is given where it ends well below the cells' lowest transitions. The index is at 633 nm, from ε∞ in a finite field, with that spectrum's dispersion.", "check_against_measurements": {"summary": "Against measurements on dense films and bulk glasses of oxides and oxynitrides, this method's mean error, and its root-mean-square error in a change, were: density 1% low and 5% (45 cases); Young's modulus 18% low and 21% (29 cases); index 1% high and 3% (34 cases); dielectric constant κ 3% low and 37% (76 cases); Tauc gap 13% low and 23% (31 cases, and 1 with no value). Over amorphous materials of all sorts, they were 1% high and 2% for 50 bond lengths, and 1% high and 13% for 53 coordination numbers. No formation energy or thermal conductivity was compared.", "properties": {"density": {"bar": "met", "least_change_taken_as_resolved": "12%"}, "Young's modulus": {"bar": "missed, with an error in a change of 21% (23% among films), against a bar of 11% and 64% for predicting no change", "least_change_taken_as_resolved": "26%"}, "refractive index": {"bar": "missed, with an error in a change of 4.1% among films, against a bar of 3.5% and 19% for predicting no change", "least_change_taken_as_resolved": "7%"}, "dielectric constant κ": {"bar": "missed, with an error in a change of 37% (45% among films), against a bar of 15% and 90% for predicting no change", "least_change_taken_as_resolved": "57%"}, "Tauc gap": {"bar": "missed, with an error in a change of 23%, against a bar of 9% and 39% for predicting no change", "least_change_taken_as_resolved": "26%"}, "mean bond length": {"bar": "missed, with an error in a change of 2.7% among films, against a bar of 2% and 22% for predicting no change", "least_change_taken_as_resolved": "4%"}, "mean coordination number": {"bar": "missed, with an error in a change of 13% (15% among films), against a bar of 10% and 69% for predicting no change", "least_change_taken_as_resolved": "17%"}}}, "atoms_in_the_cell": {"Al": 2, "N": 52, "O": 7, "Si": 41}, "density_g_per_cm3": 3.031, "youngs_modulus_gpa": 249.085, "mean_coordination": 4.023, "mean_bond_length_angstrom": 1.74, "formation_energy_ev_per_atom": -1.275, "static_dielectric_constant": 7.915, "refractive_index": 1.993, "tauc_gap_ev": 4.648, "bulk_modulus_gpa": 155.171, "shear_modulus_gpa": 101.052, "electronic_dielectric_constant": 3.866, "hse06_gap_between_levels_at_gamma_ev": 4.289, "failures": [], "structure_from_the_learned_potential": {"cubic_cell_side_angstrom": 10.4, "positions_angstrom": {"Al": [[4.593, 6.795, 6.338], [3.799, 9.096, 0.409]], "N": [[4.953, 1.533, 1.883], [4.519, 1.315, 8.72], [7.793, 1.399, 1.785], [3.293, 5.946, 7.451], [6.674, 3.963, 5.808], [1.709, 6.652, 0.892], [3.188, 4.808, 10.012], [1.731, 2.368, 9.195], [0.682, 0.872, 5.206], [0.665, 4.674, 8.386], [6.662, 9.665, 8.275], [7.443, 7.493, 2.1], [5.009, 0.11, 6.196], [9.44, 6.789, 10.341], [7.744, 5.059, 8.743], [2.996, 1.64, 4.058], [0.583, 3.82, 0.608], [5.447, 8.03, 4.523], [7.617, 9.566, 5.822], [10.339, 8.84, 6.032], [0.0, 1.0, 0.621], [3.858, 9.46, 2.481], [3.707, 8.288, 7.009], [2.779, 6.876, 3.517], [4.677, 6.682, 1.408], [9.225, 3.23, 6.758], [10.325, 5.953, 6.048], [5.682, 9.362, 0.74], [6.656, 3.238, 3.116], [1.73, 4.747, 3.089], [6.855, 7.496, 9.879], [6.371, 10.355, 3.581], [8.208, 4.879, 1.281], [5.248, 4.035, 8.175], [9.382, 0.4, 7.608], [6.422, 3.109, 0.079], [10.095, 6.574, 2.837], [1.319, 10.208, 2.604], [9.143, 10.106, 3.578], [6.523, 5.612, 3.576], [8.896, 4.484, 4.163], [3.488, 7.693, 9.676], [2.96, 9.356, 4.786], [6.891, 1.885, 7.922], [2.616, 0.025, 10.358], [4.255, 3.923, 3.399], [2.165, 0.2, 7.382], [8.754, 7.789, 7.864], [0.43, 2.376, 3.279], [1.066, 7.549, 8.39], [8.923, 2.473, 9.637], [8.374, 7.378, 4.65]], "O": [[0.456, 8.885, 0.381], [2.606, 2.655, 1.642], [4.348, 5.466, 5.093], [8.152, 1.846, 4.693], [6.149, 6.352, 7.001], [8.228, 9.963, 10.29], [1.398, 3.547, 5.809]], "Si": [[2.744, 0.991, 8.925], [0.162, 0.659, 3.554], [0.619, 7.429, 10.109], [5.356, 10.302, 2.196], [7.687, 4.535, 2.892], [0.495, 0.017, 6.669], [2.718, 0.018, 3.516], [6.565, 4.841, 7.336], [3.244, 5.223, 3.816], [6.057, 9.641, 5.123], [1.45, 2.324, 4.743], [10.29, 7.415, 7.086], [6.847, 9.204, 9.872], [5.688, 2.598, 8.988], [1.228, 3.402, 2.14], [7.841, 0.838, 3.447], [9.506, 6.058, 4.489], [8.166, 9.403, 7.443], [8.876, 6.544, 1.54], [8.729, 0.979, 0.439], [0.265, 4.341, 6.827], [3.367, 6.414, 0.393], [0.273, 2.385, 10.112], [1.629, 4.139, 9.6], [7.89, 4.029, 10.158], [2.795, 7.453, 8.146], [3.766, 2.452, 2.743], [3.805, 8.213, 3.783], [8.636, 1.986, 7.861], [8.185, 6.74, 9.117], [3.39, 9.784, 6.379], [6.902, 7.2, 3.765], [8.972, 8.968, 4.907], [1.369, 6.347, 2.532], [5.671, 4.346, 4.326], [3.918, 4.925, 8.512], [8.231, 3.352, 5.333], [5.744, 0.574, 7.67], [6.39, 2.429, 1.671], [6.1, 7.409, 1.016], [1.193, 10.217, 0.878]]}}, "structure_relaxed_by_dft": {"cubic_cell_side_angstrom": 10.388, "positions_angstrom": {"Al": [[4.598, 6.793, 6.324], [3.791, 9.094, 0.395]], "N": [[4.944, 1.528, 1.872], [4.513, 1.316, 8.715], [7.783, 1.397, 1.782], [3.291, 5.939, 7.428], [6.666, 3.951, 5.805], [1.707, 6.643, 0.884], [3.178, 4.801, 9.98], [1.713, 2.365, 9.178], [0.683, 0.87, 5.201], [0.666, 4.69, 8.369], [6.648, 9.651, 8.259], [7.426, 7.48, 2.1], [5.003, 0.125, 6.185], [9.427, 6.778, 10.323], [7.742, 5.05, 8.728], [2.996, 1.634, 4.053], [0.572, 3.816, 0.605], [5.442, 8.021, 4.525], [7.609, 9.554, 5.813], [10.33, 8.83, 6.019], [10.383, 0.993, 0.623], [3.853, 9.442, 2.477], [3.722, 8.287, 7.012], [2.773, 6.874, 3.518], [4.677, 6.635, 1.417], [9.22, 3.229, 6.758], [10.318, 5.954, 6.034], [5.672, 9.341, 0.739], [6.645, 3.226, 3.12], [1.73, 4.751, 3.07], [6.839, 7.48, 9.864], [6.356, 10.343, 3.578], [8.198, 4.879, 1.283], [5.253, 4.037, 8.172], [9.372, 0.399, 7.596], [6.421, 3.113, 0.083], [10.081, 6.581, 2.832], [1.313, 10.184, 2.604], [9.124, 10.096, 3.574], [6.518, 5.597, 3.574], [8.894, 4.475, 4.161], [3.506, 7.678, 9.668], [2.959, 9.348, 4.788], [6.886, 1.88, 7.924], [2.609, 0.032, 10.352], [4.249, 3.909, 3.413], [2.162, 0.202, 7.376], [8.744, 7.778, 7.852], [0.428, 2.37, 3.274], [1.072, 7.55, 8.379], [8.907, 2.465, 9.632], [8.363, 7.367, 4.643]], "O": [[0.447, 8.873, 0.378], [2.601, 2.661, 1.643], [4.351, 5.476, 5.076], [8.141, 1.842, 4.699], [6.152, 6.348, 6.983], [8.212, 9.946, 10.273], [1.4, 3.546, 5.8]], "Si": [[2.734, 0.995, 8.917], [0.153, 0.654, 3.55], [0.615, 7.418, 10.091], [5.347, 10.291, 2.191], [7.683, 4.518, 2.892], [0.498, 0.017, 6.662], [2.709, 0.013, 3.514], [6.565, 4.838, 7.328], [3.244, 5.22, 3.8], [6.05, 9.633, 5.121], [1.454, 2.316, 4.736], [10.283, 7.409, 7.077], [6.832, 9.185, 9.851], [5.682, 2.6, 8.987], [1.215, 3.401, 2.134], [7.824, 0.842, 3.448], [9.5, 6.053, 4.479], [8.161, 9.391, 7.433], [8.863, 6.553, 1.537], [8.715, 0.97, 0.442], [0.27, 4.349, 6.815], [3.366, 6.391, 0.39], [0.267, 2.375, 10.106], [1.615, 4.142, 9.586], [7.893, 4.033, 10.151], [2.804, 7.444, 8.137], [3.764, 2.448, 2.74], [3.802, 8.207, 3.79], [8.629, 1.983, 7.857], [8.173, 6.73, 9.102], [3.39, 9.777, 6.378], [6.891, 7.184, 3.762], [8.961, 8.954, 4.896], [1.365, 6.35, 2.527], [5.665, 4.336, 4.333], [3.909, 4.908, 8.48], [8.227, 3.35, 5.334], [5.736, 0.58, 7.659], [6.381, 2.428, 1.668], [6.086, 7.386, 1.012], [1.187, 10.199, 0.884]]}}, "run_times": ["melt and quench on the learned potential PET-MAD-S 1.6 (with VASP's single points, to correct its pressure), 6 runs (97 to 104 atoms): 4,388 to 7,732 s each on 4 vCPUs (AMD EPYC, Intel Xeon).", "r²SCAN+rVV10 relaxation in VASP, 6 runs (97 to 104 atoms): 171 to 304 s each on 16 vCPUs (AMD EPYC, Intel Xeon).", "r²SCAN response to a field in VASP, 4 runs (97 to 104 atoms): 530 to 992 s each on 16 vCPUs (AMD EPYC, Intel Xeon).", "r²SCAN+rVV10 force constants in VASP, 4 runs (97 to 104 atoms): 451 to 719 s each on 16 vCPUs (AMD EPYC, Intel Xeon).", "r²SCAN+rVV10 elastic constants in VASP, 6 runs (97 to 104 atoms): 397 to 740 s each on 16 vCPUs (AMD EPYC, Intel Xeon).", "HSE06 levels in VASP, 4 runs (97 to 104 atoms): 68 to 169 s each on 16 vCPUs (AMD EPYC, Intel Xeon).", "r²SCAN optical spectrum in VASP, 4 runs (97 to 104 atoms): 245 to 1,041 s each on 16 vCPUs (AMD EPYC)."]}